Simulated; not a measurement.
{"formula": "Nb2Ni3S8", "space_group": "Pbam", "property": "electronic permittivity and Born charges", "method": {"name": "HSE06 perturbation theory, with the ions held, on the structure from r²SCAN", "program": "dft", "known_error": "In our tests of HSE06 on 19 crystals without moments, the electronic permittivity was typically 2% from the measured one, and at worst 35% too low."}, "notes": ["The structure's stability wasn't tested in HSE06."], "caution": "Some of these results are doubtful; see the notes after them.", "structure": {"cell": {"a": 10.369, "b": 14.232, "c": 3.332}, "sites": [["Ni", "2a", 0, 0, 0], ["Ni", "4g", 0.1482, 0.267, 0], ["Nb", "4h", 0.1878, 0.8742, 0.5], ["S", "4g", 0.0138, 0.8451, 0], ["S", "4g", 0.2119, 0.0004, 0], ["S", "4h", 0.0791, 0.3594, 0.5], ["S", "4h", 0.2326, 0.7079, 0.5]], "relaxed_in": "r²SCAN", "starting_structure": "a calculated one from the Open Quantum Materials Database"}, "values": {"electronic_permittivity": null, "refractive_index": null, "principal_refractive_indices": null, "birefringence": null, "reflectance_below_the_gap": null, "electronic_polarisability_Å3_per_formula_unit": null, "electronic_permittivity_tensor": null, "born_charges_e": null}, "ground_state": {"method": "r²SCAN", "program": "dft", "energy_above_hull_meV_per_atom": 0, "magnetic_order": "none"}, "notes_on_the_results": {"notes": ["Those differ slightly, which adds to the error of any difference between the runs, and can by itself fail a check.", "The numbers that follow are only as calculated, and are too unsure to count as results. The response to a field didn't converge with the k-points of our usual mesh, and no finer one was run.", "Electronic permittivity ε∞, with the ions held: 9.51 along a, 9.29 along b and 12.22 along c, with a mean of 10.34. Well below the gap and above the vibrations, the mean gives a refractive index of 3.216, and the birefringence is 0.449.", "Born charges in e, as means over directions, with their range over an element's sites: Ni −0.74 to +0.24, Nb +3.26, S −1.09 to −0.55.", "Where the gap without exact exchange is narrow or closed, as it is here, HSE06's electronic permittivity can be far off.", "The remaining notes are on the crystal's structure and ground state.", "In r²SCAN, a gap as narrow as this crystal's is often half the real one, or less."]}, "run_times": {"this_property": ["HSE06 single point (26 atoms, 20 k-points): 73 s on 16 vCPUs (Intel Xeon).", "HSE06 DFPT permittivity and Born charges with their ground state (26 atoms, 20 k-points): 52 min on 32 vCPUs (Intel Xeon).", "r²SCAN DFPT permittivity and Born charges with their ground state (26 atoms, 20 k-points): 6.0 min on 16 vCPUs (Intel Xeon).", "r²SCAN DFPT permittivity and Born charges with their ground state (26 atoms, 84 k-points, further k-points of its own for the field's response): 4.5 min on 16 vCPUs (Intel Xeon).", "Together these used 31 vCPU-hours."]}}